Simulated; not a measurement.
{"formula": "HgSe2·2NH3", "space_group": "P-1", "property": "relaxed structure and formation energy", "method": {"name": "r²SCAN+rVV10", "program": "dft", "known_error": "On molecular and organic crystals with hydrogen in our tests, none with a Hubbard U, it put 14 formation energies 0.1 eV per atom below their measured enthalpies, and made volumes 5% too small, on average. Its competing phases and elements may have used any of our builds. Put on one zero, their energies agreed within 0.13 meV per atom in nine of ten, but about one magnetic run in fifty ended in another state."}, "notes": ["A learned potential took the relaxation's first steps, and DFT finished it. No distortion of lower symmetry was looked for, except any that an order of spins or orbitals brings, so the crystal may be unstable against one.", "The values with spin–orbit coupling rest on a further run, with no atom moved. All the others leave it out.", "The hull is built from a list of measured and predicted phases of these elements, in the same method. Most of those were relaxed by a learned potential and then loosely by DFT, which in a few left the potential's cell as it was.", "The formation energy leaves out zero-point energy, which matters with so much hydrogen, and in our tests those of compounds rich in N–H bonds lay 0.06 to 0.19 eV per atom below their measured enthalpies.", "A label such as H1 counts that element's sites, in the structure's order.", "Our list of phases has no other structure of this formula, so none was compared.", "The gap in r²SCAN+rVV10 is typically 20 to 30% too narrow, by our tests."], "values": {"formation_energy_eV_per_atom": -0.261, "energy_above_hull_meV_per_atom": 55, "cohesive_energy_eV_per_atom": 2.97, "band_gap_eV": 1.22, "gap_is_direct": false, "least_direct_gap_eV": 1.34, "density_g_per_cm3": 4.51, "volume_Å3_per_atom": 13.15, "magnetic_order": "none", "formation_energy_with_spin_orbit_eV_per_atom": -0.262, "band_gap_with_spin_orbit_eV": 1.21, "least_direct_gap_with_spin_orbit_eV": 1.33, "dimensions_of_bonding": 1, "is_polar": false, "nearest_neighbours_Å": {"N–H": 1.02, "Se–Se": 2.38, "Hg–Se": 2.5}, "neighbours": {"Hg": "4 Se (2 at 2.50 and 2 at 3.38 Å, the nearest two 180° apart) and 2 N at 2.87 Å [2 more Se at 3.78 Å]", "N": "3 H at 1.02 Å and 1 Hg at 2.87 Å", "H1": "1 N at 1.02 Å, facing 1 N at 2.77 Å (N–H···N 113°, beyond van der Waals contact)", "H2": "1 N at 1.02 Å, facing 1 Se at 2.82 Å (N–H···Se 133°)", "H3": "1 N at 1.02 Å, facing 1 N at 2.87 Å (N–H···N 135°, beyond van der Waals contact)", "Se": "1 Se at 2.38 Å and 2 Hg at 2.50 and 3.38 Å"}, "lowest_mixture_of_other_formulas": [{"formula": "NH3", "space_group": "P2_13", "share_of_atoms": 0.533, "formation_energy_eV_per_atom": -0.365, "structure_is_from": "the Materials Project"}, {"formula": "(NH4)2Se5", "space_group": "P2_1/c", "share_of_atoms": 0.273, "formation_energy_eV_per_atom": -0.278, "structure_is_by_analogy": true}, {"formula": "HgSe", "space_group": "P3_221", "share_of_atoms": 0.182, "formation_energy_eV_per_atom": -0.254, "structure_is_from": "the Materials Project"}, {"formula": "N2", "space_group": "P4_2/mnm", "share_of_atoms": 0.012, "formation_energy_eV_per_atom": -0.047, "structure_is_from": "the Materials Project"}], "energy_above_that_mixture_meV_per_atom": 55}, "structure": {"cell": {"a": 4.125, "b": 5.82, "c": 6.386, "alpha": 90.73, "beta": 93.84, "gamma": 108.79}, "sites": [["Hg", "1a", 0, 0, 0], ["N", "2i", 0.1298, 0.7913, 0.6182], ["H", "2i", -0.0032, 0.2171, 0.5257], ["H", "2i", 0.0612, 0.6194, 0.6711], ["H", "2i", 0.3842, 0.8348, 0.5964], ["Se", "2i", 0.4913, 0.3398, 0.8802]], "relaxed_in": "r²SCAN+rVV10", "before_relaxation": {"source": "a calculated one from the Alexandria database", "space_group": "P-1", "cell": {"a": 4.453, "b": 5.972, "c": 6.887, "alpha": 90.3, "beta": 97.81, "gamma": 110.79}, "sites": [["Hg", "1a", 0, 0, 0], ["N", "2i", 0.0831, 0.7808, 0.6381], ["H", "2i", 0.0621, 0.2564, 0.4958], ["H", "2i", 0.0776, 0.6209, 0.6937], ["H", "2i", 0.3162, 0.8665, 0.6126], ["Se", "2i", 0.4575, 0.3378, 0.8832]]}}, "notes_on_the_results": {"notes": ["Through its 2 N and 4 Se, Hg shares edges with 2 Hg.", "The strongest bonds, judged by their lengths, form chains, and the shortest contact between those is H–H at 2.27 Å. Between atoms other than H it is N–N at 3.30 Å.", "The formation energy is relative to solid Hg, N₂ molecules, H₂ molecules and trigonal Se.", "The HgSe in the mixture lies 24 meV per atom below its usual form, which is in space group F-43m (COD 9000047).", "No moments survive from a start with parallel spins.", "The band gap is indirect, from the zone-boundary point k = (0, 0, 0.5) to a point near k = (−0.03, 0.25, 0.2). The least direct gap lies at a point near k = (−0.01, 0.19, 0.24). Here k is in the reciprocal axes of the conventional cell."]}, "run_times": {"relaxation_and_ground_state": ["The learned potential PET-MAD, first guess at the structure, which DFT may not use (11 atoms): 12 s on 4 vCPUs (AMD EPYC).", "r²SCAN+rVV10 single point (11 atoms, 72 k-points, spin-polarised): 9 s on 16 vCPUs (Intel Xeon).", "r²SCAN+rVV10 single point (11 atoms, 48 k-points): 7 s on 4 vCPUs (Intel Xeon).", "r²SCAN+rVV10 relaxation, 3 runs (11 atoms): from 8 s (72 k-points, 2 steps) to 22 s (72 k-points, 15 steps) on 16 vCPUs (Intel Xeon), summing to 40 s.", "r²SCAN+rVV10 single point with band energies, 2 runs (11 atoms, 72 k-points): 5 s (bands at 66 k-points) and 7 s (bands at 251 k-points) on 16 vCPUs (Intel Xeon).", "r²SCAN+rVV10 single point with band energies (11 atoms, 72 k-points, bands at 15 k-points): 11 s on 4 vCPUs (Intel Xeon).", "r²SCAN+rVV10+SOC single point with band energies (11 atoms, 48 k-points, bands at 15 k-points): 6 s on 16 vCPUs (Intel Xeon).", "Together these used 20 vCPU-minutes."]}}